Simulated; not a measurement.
{"formula": "YCoGa3", "space_group": "Pm-3m", "property": "orbital make-up of the electronic states", "method": {"name": "r²SCAN, with Löwdin's projections of the states", "program": "our DFT code", "known_error": "In our tests on 61 crystals, our DFT code and VASP agreed within 0.05 eV on a centre and 1 point on a share nine times in ten, but another choice of orbitals often changes a share by 10 to 60% of itself, and typically moves a centre by 0.1 eV, or by 0.3 for an early metal's d and 0.7 for a metal's p."}, "notes": ["Our DFT code projects the states on free atoms' orbitals, made orthogonal by Löwdin's method, and our own script averages over energy, so counts and shares are approximate.", "A shell's centre is the mean energy of the middle 80% of its filled states, over all its element's atoms, and its marks are the means around their 10% and 90% points. Its count includes its share of the bonds, so a formally empty shell has one too.", "Energies are from the Fermi level, and states are counted down to −12 eV, or −17 for Y 4d, Ga 4s and Ga 4p. A shell may have gaps between its marks, so its centre is a mean and needn't be a level. Weight in a distant band can pull a mark far out, and the centre too.", "Densities of states are of both spins, and are converged to about 5%, except beside narrow peaks and in dips. Those at the Fermi level are averaged over about 0.1 eV, so beside a steep edge they take in its tail.", "The rest of the states lies in shells that aren't named, such as most elements' outer s, or in no orbital, as between the atoms. Most metals' empty p shells aren't projected on, so their neighbours' counts and shares take in part of that weight.", "The d shell of Y is wide enough to take in part of the neighbours' states, so its weight in the filled states and at the Fermi level can be too high.", "The remaining notes are on the crystal's structure and ground state.", "r²SCAN puts the magnetic metals Cr, Fe and Co too low in energy beside many of their compounds, so one that has been made can seem unstable, most of all where that element is among its competing phases.", "A non-collinear magnetic order, of which none was calculated, may be lower.", "r²SCAN can give a metal moments that are too large, or that the real one lacks, and can choose the wrong order."], "caution": "The crystal's structure or ground state is in some doubt; see the notes after the results.", "values": {"filled_shells": {"Y 4d": {"electrons_per_atom": 2.4, "centre_eV": -2.87, "lower_mark_eV": -6.9, "upper_mark_eV": -0.7}, "Co 3d": {"electrons_per_atom": 7.9, "centre_eV": -1.98, "lower_mark_eV": -3.4, "upper_mark_eV": -0.7}, "Ga 4s": {"electrons_per_atom": 1.1, "centre_eV": -6.79, "lower_mark_eV": -9.9, "upper_mark_eV": -2.8}, "Ga 4p": {"electrons_per_atom": 2.1, "centre_eV": -3.53, "lower_mark_eV": -8.1, "upper_mark_eV": -1.0}}, "states_at_the_fermi_level_per_eV_per_atom": 0.34, "mean_states_per_eV_per_atom_in_ranges_from_the_fermi_level": {"−1.5 to 0 eV": 0.62, "−0.3 to 0 eV": 0.32, "0 to 0.3 eV": 0.4, "0 to 1.5 eV": 0.39}, "shares_at_the_fermi_level_percent": {"Co 3d": 49, "Ga 4p": 25, "Y 4d": 16, "Ga 4s": 7, "the rest": 3}, "states_at_the_fermi_level_per_eV_per_atom_of_its_element": {"Y 4d": 0.26, "Co 3d": 0.83, "Ga 4s": 0.041, "Ga 4p": 0.14}}, "structure": {"cell": {"a": 6.296}, "sites": [["Y", "3c", 0, 0.5, 0.5], ["Co", "3d", 0.5, 0, 0], ["Ga", "1b", 0.5, 0.5, 0.5], ["Ga", "8g", 0.2076, 0.2076, 0.2076]], "relaxed_in": "r²SCAN", "starting_structure": "a calculated one, made by putting other elements into a structure from the Materials Project or the Crystallography Open Database and relaxing it with the learned potential PET-OMat"}, "ground_state": {"method": "r²SCAN", "program": "our DFT code", "energy_above_hull_meV_per_atom": 70, "magnetic_order": "ferrimagnetic"}, "notes_on_the_results": {"notes": ["Within 1.5 eV of the Fermi level the density of states, per eV and atom and averaged over about 0.1 eV, is highest (1.09) at −1.30 eV. Within 1.5 eV of the Fermi level it is lowest (0.23) at +1.20 eV.", "The remaining notes are on the crystal's structure and ground state.", "Another structure of this formula, one from Alexandria in space group Pnma, lies 35 meV per atom below the crystal.", "In its magnetic order, a distortion strains the crystal by up to 0.4%, which is averaged out in the structure that is given."]}, "run_times": {"this_property": ["Our DFT code, r²SCAN single point with density of states (15 atoms, 6×6×6 k-mesh, 11×11×11 k-mesh for the density of states, spin-polarised): 56 s on 16 vCPUs (AMD EPYC)."]}}